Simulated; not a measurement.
{"material": "amorphous As₃₄Ge₂₉S₃₇", "family": "infrared chalcogenide glasses", "design": {"base": "As", "second": "S", "second_percent": 37, "third": "Ge", "third_percent": 29, "fourth": null, "fourth_percent": 0}, "nominal_atomic_percent": {"As": 34.0, "Ge": 29.0, "S": 37.0}, "method": "One cell of this glass, which learned potentials quenched from the melt and DFT then relaxed. One cell's values scatter about the glass's. The melts were cooled under a load, which was chosen to bring six trial glasses near their measured densities. So fast a quench leaves more disorder than a real glass has, and the composition may really crystallise or unmix. VASP then calculated the cells in r²SCAN+rVV10 at one k-point, without spin. A cell counts as relaxed if no force is over 0.15 eV/Å. A learned potential proposes how the ions follow a strain or a field, and directions in which it slides are pinned. That can leave one cell's modulus a fifth too high. The moduli are Voigt's averages, an upper bound. Neighbours are counted within 0.4 Å of the sum of their covalent radii but not across four-membered rings, and their means are over the atoms. The mean bond length averages each kind of bond's median. The formation energy is from the elements' crystals and molecules, whose runs had their own cutoff and k-meshes, with no correction. The electrons' responses are plain r²SCAN's. The spectrum is of independent electrons on a finer mesh, with the empty bands raised by HSE06's shift. Tauc's line is fitted where α is 100,000 to 400,000 per cm. The index is at 1550 nm, from that spectrum alone. The index leaves out the defects' absorption, below the Tauc gap or under 0.25 eV in r²SCAN. A nearly gapless cell's index can be a fifth from the others'.", "check_against_measurements": {"summary": "Against measurements on chalcogenide films and glasses, this method's mean error, and its root-mean-square error in a change, were: density 3% low and 4% (32 cases, and 1 with no value); Young's modulus 14% low and 20% (32 cases); index 7% high and 11% (18 cases); dielectric constant κ 4% high and 24% (8 cases, and 2 with no value); Tauc gap 22% low and 29% (27 cases). Over amorphous materials of all sorts, they were 1% high and 2% for 50 bond lengths, and 1% high and 13% for 53 coordination numbers. Between like materials the Tauc gap did no better than predicting no change. There were too few cases to judge dielectric constant κ. No formation energy or thermal conductivity was compared.", "properties": {"density": {"bar": "met", "least_change_taken_as_resolved": "10%"}, "Young's modulus": {"bar": "missed, with an error in a change of 20%, against a bar of 13% and 44% for predicting no change", "least_change_taken_as_resolved": "22%"}, "refractive index": {"bar": "missed, with an error in a change of 11%, against a bar of 3.5% and 22% for predicting no change", "least_change_taken_as_resolved": "13%"}, "mean bond length": {"bar": "missed, with an error in a change of 2.7% among films, against a bar of 2% and 22% for predicting no change", "least_change_taken_as_resolved": "4%"}, "mean coordination number": {"bar": "missed, with an error in a change of 13% (15% among films), against a bar of 10% and 69% for predicting no change", "least_change_taken_as_resolved": "17%"}}, "failed": {"Tauc gap, between like materials": "an error in a change of 29%, against a bar of 9% and 24% for predicting no change"}}, "atoms_in_the_cell": {"As": 34, "Ge": 29, "S": 37}, "density_g_per_cm3": 3.81, "youngs_modulus_gpa": 28.514, "mean_coordination": 2.9, "mean_bond_length_angstrom": 2.367, "formation_energy_ev_per_atom": -0.104, "static_dielectric_constant": 10.754, "refractive_index": 2.883, "tauc_gap_ev": 1.431, "bulk_modulus_gpa": 21.123, "shear_modulus_gpa": 11.182, "electronic_dielectric_constant": 7.774, "hse06_gap_between_levels_at_gamma_ev": 1.073, "failures": [], "structure_from_the_learned_potential": {"cubic_cell_side_angstrom": 13.588, "positions_angstrom": {"As": [[8.473, 5.307, 10.792], [7.001, 2.058, 9.045], [10.161, 12.75, 11.018], [4.404, 1.658, 1.345], [1.327, 2.326, 2.718], [7.446, 7.533, 10.611], [12.255, 9.048, 7.778], [1.118, 4.343, 9.379], [5.021, 4.861, 8.934], [3.137, 9.14, 11.765], [4.757, 2.504, 8.094], [11.583, 8.178, 11.684], [6.951, 4.929, 12.691], [11.116, 11.724, 8.95], [3.449, 3.626, 2.598], [4.129, 10.09, 8.903], [5.97, 11.821, 9.444], [3.219, 1.666, 9.785], [11.977, 12.007, 12.578], [4.495, 2.265, 11.789], [1.608, 8.466, 4.025], [4.249, 2.611, 4.793], [9.899, 9.684, 8.234], [12.705, 4.341, 7.938], [6.915, 7.365, 13.042], [2.056, 7.78, 7.73], [3.794, 10.556, 6.488], [1.865, 6.76, 2.256], [11.889, 7.224, 6.174], [1.29, 6.741, 9.854], [13.028, 10.181, 11.292], [13.242, 9.357, 2.74], [13.521, 7.717, 0.94], [7.447, 4.504, 8.693]], "Ge": [[6.665, 13.295, 5.932], [4.389, 7.536, 13.088], [9.59, 2.515, 5.449], [10.911, 11.695, 2.811], [0.166, 2.826, 0.641], [6.031, 9.754, 5.933], [13.538, 3.523, 11.423], [13.131, 13.532, 6.982], [3.935, 12.943, 10.272], [2.205, 13.109, 5.643], [11.637, 0.938, 2.869], [4.302, 6.757, 7.248], [0.712, 6.97, 5.762], [7.049, 3.734, 2.779], [11.954, 2.233, 9.002], [8.724, 10.883, 11.683], [10.957, 10.405, 0.643], [11.377, 8.528, 4.13], [10.144, 5.344, 3.739], [10.565, 13.081, 6.818], [12.503, 7.388, 9.573], [6.546, 6.53, 4.586], [4.562, 0.508, 3.476], [9.515, 8.89, 10.532], [1.013, 9.404, 13.087], [4.271, 9.938, 2.89], [4.892, 4.616, 11.46], [13.489, 3.85, 3.994], [3.678, 10.982, 13.289]], "S": [[3.303, 5.601, 12.648], [1.277, 4.773, 5.474], [6.609, 1.704, 11.219], [4.227, 12.79, 6.748], [6.153, 5.683, 2.375], [7.55, 11.236, 6.502], [8.712, 10.58, 0.289], [2.415, 11.48, 9.531], [6.26, 12.724, 3.755], [9.276, 3.705, 2.493], [6.47, 3.114, 4.869], [3.796, 13.055, 12.498], [11.283, 5.549, 9.181], [2.696, 12.83, 3.515], [6.184, 8.058, 7.455], [1.765, 11.018, 0.895], [5.413, 10.739, 1.051], [6.468, 10.901, 11.418], [12.307, 5.449, 3.031], [1.225, 1.407, 6.169], [6.603, 2.148, 1.287], [9.644, 0.023, 3.045], [13.382, 0.541, 9.184], [3.833, 7.764, 1.72], [9.603, 7.41, 3.168], [6.345, 8.917, 3.874], [0.735, 11.664, 6.447], [12.928, 12.772, 3.08], [4.271, 6.134, 5.145], [11.682, 2.008, 0.935], [11.46, 2.711, 11.107], [13.304, 4.81, 13.238], [10.442, 10.486, 4.681], [11.938, 2.283, 4.731], [9.762, 4.797, 5.848], [10.116, 1.638, 7.814], [1.122, 1.878, 12.44]]}}, "structure_relaxed_by_dft": {"cubic_cell_side_angstrom": 13.653, "positions_angstrom": {"As": [[8.492, 5.378, 10.793], [7.048, 2.134, 8.952], [10.204, 12.828, 11.051], [4.444, 1.653, 1.337], [1.366, 2.339, 2.713], [7.457, 7.619, 10.616], [12.315, 9.132, 7.853], [1.17, 4.386, 9.426], [5.025, 4.943, 8.989], [3.025, 9.182, 11.85], [4.75, 2.603, 8.149], [11.614, 8.187, 11.761], [7.021, 5.061, 12.765], [11.146, 11.793, 8.989], [3.49, 3.656, 2.563], [4.164, 10.118, 8.985], [6.033, 11.806, 9.476], [3.308, 1.712, 9.91], [12.008, 12.088, 12.655], [4.684, 2.313, 11.824], [1.598, 8.387, 4.072], [4.227, 2.704, 4.806], [9.949, 9.707, 8.279], [12.811, 4.349, 7.99], [6.874, 7.502, 13.077], [2.011, 7.771, 7.77], [3.798, 10.574, 6.563], [1.774, 6.747, 2.241], [11.896, 7.309, 6.252], [1.307, 6.784, 9.925], [13.041, 10.247, 11.385], [13.343, 9.433, 2.891], [13.479, 7.852, 1.032], [7.444, 4.629, 8.674]], "Ge": [[6.75, 13.287, 5.994], [4.337, 7.596, 13.154], [9.697, 2.491, 5.478], [10.959, 11.742, 2.732], [0.241, 2.905, 0.65], [5.994, 9.722, 5.937], [0.021, 3.596, 11.485], [13.191, 13.596, 6.991], [4.019, 13.001, 10.308], [2.231, 13.147, 5.668], [11.73, 0.928, 2.82], [4.245, 6.757, 7.268], [0.644, 6.933, 5.817], [7.098, 3.709, 2.791], [12.08, 2.225, 9.068], [8.771, 10.961, 11.774], [10.997, 10.351, 0.615], [11.393, 8.613, 4.197], [10.218, 5.346, 3.786], [10.585, 13.191, 6.865], [12.568, 7.434, 9.639], [6.528, 6.497, 4.617], [4.599, 0.567, 3.521], [9.564, 8.965, 10.609], [0.936, 9.499, 13.212], [4.165, 9.92, 2.855], [4.969, 4.694, 11.532], [13.557, 3.838, 4.008], [3.657, 11.029, 13.345]], "S": [[3.313, 5.625, 12.674], [1.251, 4.748, 5.524], [6.782, 1.776, 11.156], [4.244, 12.811, 6.783], [6.196, 5.658, 2.38], [7.549, 11.167, 6.521], [8.729, 10.69, 0.319], [2.467, 11.555, 9.586], [6.339, 12.876, 3.776], [9.335, 3.682, 2.551], [6.485, 3.135, 4.883], [3.867, 13.102, 12.544], [11.403, 5.541, 9.278], [2.764, 12.887, 3.544], [6.111, 8.057, 7.519], [1.747, 11.136, 0.9], [5.386, 10.691, 1.034], [6.494, 10.913, 11.47], [12.361, 5.437, 3.031], [1.253, 1.38, 6.22], [6.647, 2.182, 1.229], [9.716, 0.046, 2.896], [13.472, 0.503, 9.215], [3.808, 7.701, 1.746], [9.661, 7.415, 3.223], [6.266, 8.875, 3.872], [0.735, 11.717, 6.45], [12.989, 12.808, 3.063], [4.223, 6.1, 5.179], [11.817, 2.091, 0.939], [11.617, 2.706, 11.184], [13.424, 4.893, 13.309], [10.405, 10.575, 4.643], [12.043, 2.232, 4.729], [9.897, 4.785, 5.902], [10.212, 1.672, 7.89], [1.242, 1.988, 12.514]]}}, "run_times": ["melt and quench on a learned NEP in LAMMPS, and an anneal on PET-MAD-S 1.6, 6 runs (100 atoms): 1,339 to 1,378 s each on 4 vCPUs (AMD EPYC).", "r²SCAN+rVV10 relaxation in VASP, 6 runs (100 atoms): 343 to 1,715 s each on 16 vCPUs (AMD EPYC).", "r²SCAN response to a field in VASP, 4 runs (100 atoms): 1,005 to 1,163 s each on 16 vCPUs (Intel Xeon).", "r²SCAN+rVV10 force constants in VASP, 3 runs (100 atoms): 422 to 661 s each on 16 vCPUs (AMD EPYC, Intel Xeon).", "r²SCAN+rVV10 elastic constants in VASP, 6 runs (100 atoms): 842 to 1,110 s each on 16 vCPUs (AMD EPYC, Intel Xeon).", "HSE06 levels in VASP, 4 runs (100 atoms): 125 to 186 s each on 16 vCPUs (AMD EPYC, Intel Xeon).", "r²SCAN optical spectrum in VASP, 4 runs (100 atoms): 365 to 650 s each on 16 vCPUs (AMD EPYC, Intel Xeon)."]}